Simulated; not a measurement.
{"material": "amorphous SiO₂/largely crystalline HfO₂ with an oxide layer of 75% Ti and 25% Nb", "family": "dipole layers between amorphous silica and largely crystalline hafnia", "design": {"dopant": "Ti", "codopant": "Nb", "share": 25}, "added_cations_1e14_per_cm2": {"Nb": 1.81, "Ti": 5.44}, "method": "Learned potentials made this structure. NEP89 quenched the two films, and PET-MAD relaxed them, and then, with every mass set to 25 u, melted the middle of the stack at 5000 K, held it at 3200 K for 4.5 ps, cooled it to 1400 K in 9 ps and then to 100 K, and relaxed it. r²SCAN at 500 eV (PAW, Γ point, dipole correction) then relaxed it for up to 12 steps, towards 0.12 eV/Å. Atoms tagged 0 stayed where the potentials put them, and those tagged 2 moved as one body. The undoped stacks' and crystalline oxides' values were calculated beforehand in the DFT code, with the same PAW files. A threshold shift is the vacuum step of a blank, which is the same stack with a layer of HfO₂, less this stack's.", "check_against_measurements": "This method missed its check: for six elements, differences between mean shifts were 0.32 V off, where 0.25 was allowed and predicting no change gives 0.44. That supports a large change's direction, and not its size. The other quantities are unchecked. No measured shift was compared for Nb. Measured with Ti alone, in other stacks: about +0.25 V for 1 nm of its oxide (Maeng et al., Applied Physics Letters 96, 082905, 2010).", "limits": "There is no silicon channel, gate metal or fixed charge, and the layer was put at the interface by hand. The potentials have no explicit long-range electrostatics. PET-MAD's energies favour large dipoles more than r²SCAN's do, so it probably exaggerates differences between layers. The slab's free faces can set its gap. The melt's height is fixed by an assumed volume for each oxide, which the added thickness mostly repeats.", "note": "This is one small glass. Its step scatters from glass to glass by 0.6 to 1.2 V, depending on the layer, so only the mean of many is a prediction. A state's shares are as the DFT code divides it among the atoms, and another division would give other shares.", "zero_of_the_shifts": "The blank only adds HfO₂ to HfO₂, which should shift nothing, yet its vacuum step lies 0.26 ± 0.05 V from that of the stack with no layer, for an unknown cause. So the zero of these shifts is unsure by about that much, and those from the blank were mostly more negative than the measured ones. This layer's mean shift is negative from the blank and positive from the stack with no layer, so the calculation doesn't show which way it moves a threshold.", "threshold_shift_of_all_cells_V": {"mean": -0.107, "standard_error": 0.066, "cells": 125, "mean_from_the_stack_with_no_layer": 0.155}, "r2SCAN": {"vacuum_step_hafnia_less_silica_eV": -2.492, "slab_gap_eV": 2.052, "highest_filled_state_shares": {"O": 0.94, "Si": 0.06, "Hf": 0.0, "Ti": 0.0, "Nb": 0.0}, "lowest_empty_state_shares": {"O": 0.23, "Si": 0.0, "Hf": 0.06, "Ti": 0.47, "Nb": 0.24}, "threshold_shift_V": 0.637, "largest_force_left_eV_per_angstrom": 0.058, "dopants": {"Nb": {"effective_coordination_number": 4.59, "oxygen_bond_angstrom": 1.923, "share_of_its_oxygens_on_Si": 0.27, "share_of_its_oxygens_on_Hf": 0.73}, "Ti": {"effective_coordination_number": 4.4, "oxygen_bond_angstrom": 1.876, "share_of_its_oxygens_on_Si": 0.35, "share_of_its_oxygens_on_Hf": 0.65}}, "Si_O_Si_bridges": 41, "oxygens_on_one_Si": 14, "O_O_bonds": 0}, "structure_from_the_learned_potentials": {"cell_angstrom": [10.5, 10.5, 29.0], "elements": "O O O O O O O O O O Si O O Si O Si O Si Si Si O O Si O Si Si O O O O O O O O O Si Si Si Si O O O O Si Si Si Si O O O O O O Si O Si Si Si O Si Si O O O Si O O O O O O O Hf O O Hf O O O Hf Hf O Hf O Hf Hf Hf Hf O Hf O O Hf O O O Hf Hf Hf O O O O O O O O O O O O Hf Hf O Hf Hf O O O Hf O O Hf O O O O O Hf O O O O O O Hf O O Hf O O O O Hf O O O O O O O Ti O O Nb Ti O O O Ti Ti Ti O O O Nb O O Ti", "tags": "0000001010011001100101110011100000010111111100110101001010111010101111111112112222111122112121221122222111122212112212111111212121221221221122221111111111111111111111111", "positions_angstrom": [[5.554, 1.892, 6.264], [6.562, 4.452, 5.756], [10.26, 9.547, 7.701], [0.335, 1.472, 8.82], [4.855, 10.169, 7.629], [3.696, 0.195, 5.288], [0.396, 5.593, 12.701], [0.95, 10.071, 5.375], [1.494, 9.718, 12.076], [6.982, 8.707, 7.73], [5.445, 3.518, 6.558], [4.175, 5.967, 10.57], [3.766, 0.23, 11.042], [2.313, 3.588, 6.192], [0.058, 5.784, 7.967], [3.521, 7.116, 9.624], [0.538, 2.894, 12.764], [0.138, 5.9, 6.353], [1.889, 1.726, 8.424], [1.546, 9.8, 15.815], [4.656, 7.613, 8.534], [2.156, 6.499, 9.062], [4.001, 8.911, 14.322], [7.744, 3.469, 9.605], [2.177, 0.62, 5.748], [10.296, 10.442, 9.03], [4.577, 2.62, 11.657], [3.148, 1.996, 9.459], [7.66, 1.89, 11.671], [8.821, 9.131, 5.671], [3.919, 3.954, 6.1], [5.776, 3.847, 8.148], [0.394, 7.495, 6.003], [2.238, 0.575, 7.356], [6.264, 9.827, 5.488], [5.802, 9.063, 11.716], [7.304, 8.705, 6.116], [4.383, 1.583, 10.384], [0.74, 5.775, 9.453], [2.356, 9.219, 19.306], [9.846, 9.602, 10.395], [6.673, 5.831, 10.059], [3.18, 8.302, 10.655], [1.143, 4.262, 12.118], [7.601, 5.665, 6.198], [6.919, 4.729, 8.952], [10.386, 9.523, 11.898], [3.024, 7.624, 14.288], [7.612, 5.646, 7.821], [2.712, 4.426, 12.668], [9.173, 5.46, 5.752], [1.371, 2.26, 15.351], [2.057, 3.175, 7.739], [10.387, 9.056, 6.159], [1.582, 10.079, 9.506], [5.102, 0.3, 6.144], [5.636, 6.085, 11.225], [5.566, 8.991, 8.494], [1.077, 4.474, 10.458], [2.48, 9.759, 10.768], [7.524, 1.863, 9.973], [7.103, 7.134, 5.661], [5.961, 4.042, 14.525], [1.957, 2.213, 5.326], [9.826, 6.584, 11.985], [1.336, 4.87, 5.842], [5.76, 9.293, 10.097], [7.14, 9.811, 12.225], [5.255, 1.526, 16.41], [10.196, 6.622, 10.396], [5.885, 1.512, 9.779], [8.489, 0.828, 9.234], [9.74, 5.783, 16.238], [2.653, 6.727, 17.811], [4.815, 1.762, 20.071], [1.358, 7.221, 22.18], [8.363, 6.018, 12.414], [7.162, 10.454, 14.677], [8.358, 5.855, 23.656], [10.108, 4.556, 23.284], [4.861, 1.972, 22.183], [4.861, 5.852, 23.652], [9.902, 0.576, 19.42], [8.772, 7.619, 16.172], [5.203, 2.712, 18.258], [8.278, 3.172, 18.573], [6.606, 9.804, 23.282], [6.611, 4.559, 23.283], [1.419, 4.458, 19.534], [5.826, 5.177, 16.269], [6.607, 8.332, 21.89], [10.183, 6.802, 18.143], [1.357, 1.97, 22.184], [2.015, 0.193, 17.091], [1.357, 8.661, 23.705], [8.356, 0.603, 23.659], [6.62, 5.81, 19.598], [8.536, 8.267, 18.254], [10.106, 9.806, 23.283], [3.109, 3.081, 21.898], [10.108, 3.082, 21.896], [8.355, 8.661, 23.702], [4.862, 3.412, 23.709], [1.446, 8.287, 16.378], [9.157, 1.474, 17.661], [5.094, 8.669, 15.493], [7.381, 9.609, 17.078], [4.855, 0.602, 23.655], [10.108, 8.332, 21.893], [3.108, 8.333, 21.893], [6.92, 3.424, 16.937], [8.358, 7.22, 22.177], [3.167, 5.671, 19.411], [1.25, 1.342, 19.937], [4.857, 7.22, 22.178], [3.109, 4.556, 23.285], [3.824, 2.403, 14.307], [1.359, 5.851, 23.653], [8.759, 1.833, 14.671], [7.067, 8.58, 15.397], [8.611, 4.837, 14.933], [3.958, 5.451, 15.685], [3.183, 1.539, 16.046], [4.509, 4.693, 18.166], [8.359, 3.413, 23.709], [8.182, 7.149, 19.948], [10.106, 5.803, 21.697], [3.286, 2.097, 18.025], [8.358, 1.969, 22.184], [6.506, 3.843, 19.415], [1.358, 3.41, 23.712], [3.101, 0.554, 21.698], [8.578, 1.917, 20.141], [3.108, 5.805, 21.698], [10.104, 0.554, 21.699], [3.086, 0.575, 19.49], [4.858, 8.66, 23.706], [6.605, 0.554, 21.698], [7.369, 1.185, 16.334], [4.964, 9.838, 19.405], [1.355, 0.601, 23.657], [6.61, 5.804, 21.695], [6.611, 3.083, 21.895], [3.107, 9.807, 23.283], [4.7, 9.353, 12.937], [8.1, 9.817, 19.602], [2.984, 10.124, 14.916], [5.976, 7.471, 11.936], [5.796, 4.971, 12.373], [9.728, 4.414, 17.741], [6.775, 1.386, 18.4], [7.318, 5.27, 13.734], [6.862, 6.39, 17.653], [4.839, 6.691, 20.034], [4.358, 3.671, 13.151], [2.564, 6.612, 15.783], [10.293, 9.283, 18.457], [1.322, 6.942, 20.025], [6.609, 6.559, 14.827], [0.106, 1.687, 14.239], [7.983, 0.742, 12.999], [1.366, 8.119, 18.424], [0.349, 10.371, 14.947], [9.924, 8.109, 12.562], [9.738, 0.297, 12.732], [10.361, 5.438, 19.559], [8.713, 4.633, 19.974], [1.063, 5.689, 15.563], [6.42, 0.178, 19.785]]}, "structure_after_r2SCAN": {"cell_angstrom": [10.5, 10.5, 29.0], "elements": "O O O O O O O O O O Si O O Si O Si O Si Si Si O O Si O Si Si O O O O O O O O O Si Si Si Si O O O O Si Si Si Si O O O O O O Si O Si Si Si O Si Si O O O Si O O O O O O O Hf O O Hf O O O Hf Hf O Hf O Hf Hf Hf Hf O Hf O O Hf O O O Hf Hf Hf O O O O O O O O O O O O Hf Hf O Hf Hf O O O Hf O O Hf O O O O O Hf O O O O O O Hf O O Hf O O O O Hf O O O O O O O Ti O O Nb Ti O O O Ti Ti Ti O O O Nb O O Ti", "tags": "0000001010011001100101110011100000010111111100110101001010111010101111111112112222111122112121221122222111122212112212111111212121221221221122221111111111111111111111111", "positions_angstrom": [[5.554, 1.892, 6.264], [6.562, 4.452, 5.756], [10.26, 9.547, 7.701], [0.335, 1.472, 8.82], [4.855, 10.169, 7.629], [3.696, 0.195, 5.288], [0.386, 5.576, 12.661], [0.95, 10.071, 5.375], [1.54, 9.69, 12.067], [6.982, 8.707, 7.73], [5.445, 3.518, 6.558], [4.158, 5.967, 10.562], [3.763, 0.258, 11.032], [2.313, 3.588, 6.192], [0.058, 5.784, 7.967], [3.522, 7.12, 9.608], [0.568, 2.884, 12.708], [0.138, 5.9, 6.353], [1.889, 1.726, 8.424], [1.714, 9.76, 15.712], [4.656, 7.613, 8.534], [2.175, 6.502, 9.021], [4.155, 8.916, 14.202], [7.747, 3.479, 9.623], [2.177, 0.62, 5.748], [10.296, 10.442, 9.03], [4.572, 2.675, 11.599], [3.149, 2.011, 9.447], [7.64, 1.877, 11.654], [8.821, 9.131, 5.671], [3.919, 3.954, 6.1], [5.776, 3.847, 8.148], [0.394, 7.495, 6.003], [2.238, 0.575, 7.356], [6.264, 9.827, 5.488], [5.929, 9.066, 11.663], [7.304, 8.705, 6.116], [4.384, 1.597, 10.359], [0.771, 5.781, 9.419], [2.509, 9.07, 19.124], [9.869, 9.579, 10.385], [6.664, 5.848, 10.038], [3.202, 8.309, 10.637], [1.158, 4.265, 12.066], [7.601, 5.665, 6.198], [6.919, 4.729, 8.952], [10.439, 9.496, 11.873], [3.175, 7.634, 14.073], [7.612, 5.646, 7.821], [2.713, 4.442, 12.625], [9.173, 5.46, 5.752], [1.424, 2.26, 15.295], [2.057, 3.175, 7.739], [10.387, 9.056, 6.159], [1.586, 10.083, 9.503], [5.102, 0.3, 6.144], [5.622, 6.106, 11.191], [5.566, 8.991, 8.494], [1.082, 4.472, 10.417], [2.505, 9.763, 10.744], [7.523, 1.867, 9.948], [7.103, 7.134, 5.661], [6.136, 3.898, 14.384], [1.957, 2.213, 5.326], [9.863, 6.597, 11.924], [1.336, 4.87, 5.842], [5.791, 9.328, 10.076], [7.349, 9.689, 12.121], [5.354, 1.443, 16.255], [10.275, 6.673, 10.363], [5.89, 1.52, 9.765], [8.499, 0.826, 9.246], [9.922, 5.674, 15.991], [2.86, 6.606, 17.554], [4.981, 1.584, 19.823], [1.546, 7.042, 21.92], [8.383, 6.021, 12.257], [7.215, 10.374, 14.515], [8.545, 5.676, 23.396], [10.296, 4.377, 23.025], [5.048, 1.793, 21.923], [5.048, 5.674, 23.392], [10.075, 0.43, 19.158], [8.944, 7.498, 15.924], [5.376, 2.584, 18.055], [8.464, 3.037, 18.33], [6.794, 9.626, 23.022], [6.798, 4.38, 23.023], [1.601, 4.318, 19.272], [5.963, 5.047, 16.073], [6.794, 8.153, 21.63], [10.376, 6.671, 17.888], [1.545, 1.791, 21.924], [2.197, 0.128, 17.019], [1.544, 8.482, 23.445], [8.544, 0.424, 23.4], [6.834, 5.668, 19.358], [8.711, 8.124, 17.997], [10.294, 9.628, 23.023], [3.297, 2.903, 21.639], [10.296, 2.903, 21.637], [8.543, 8.483, 23.442], [5.049, 3.233, 23.45], [1.662, 8.227, 16.205], [9.346, 1.344, 17.44], [5.237, 8.549, 15.355], [7.536, 9.455, 16.846], [5.042, 0.424, 23.395], [10.296, 8.153, 21.633], [3.296, 8.154, 21.633], [7.097, 3.283, 16.736], [8.545, 7.041, 21.918], [3.356, 5.532, 19.134], [1.422, 1.206, 19.708], [5.045, 7.042, 21.918], [3.297, 4.377, 23.025], [3.892, 2.403, 14.213], [1.546, 5.672, 23.393], [8.837, 1.764, 14.581], [7.205, 8.458, 15.166], [8.785, 4.712, 14.718], [4.117, 5.349, 15.338], [3.263, 1.554, 15.915], [4.69, 4.573, 17.858], [8.547, 3.234, 23.45], [8.404, 7.0, 19.707], [10.293, 5.624, 21.438], [3.412, 2.108, 17.863], [8.546, 1.791, 21.925], [6.676, 3.714, 19.188], [1.545, 3.231, 23.453], [3.288, 0.375, 21.438], [8.776, 1.781, 19.894], [3.296, 5.626, 21.439], [10.291, 0.375, 21.44], [3.222, 0.441, 19.196], [5.045, 8.482, 23.446], [6.793, 0.376, 21.439], [7.489, 1.08, 16.136], [5.123, 9.704, 19.066], [1.543, 0.423, 23.397], [6.797, 5.626, 21.435], [6.798, 2.904, 21.636], [3.294, 9.629, 23.023], [4.884, 9.486, 12.882], [8.277, 9.674, 19.342], [3.142, 10.108, 14.828], [5.955, 7.48, 11.924], [5.8, 4.994, 12.334], [9.917, 4.291, 17.499], [6.957, 1.253, 18.19], [7.453, 5.135, 13.564], [7.07, 6.26, 17.429], [5.027, 6.52, 19.777], [4.382, 3.72, 13.09], [2.75, 6.548, 15.526], [10.471, 9.14, 18.209], [1.509, 6.781, 19.771], [6.76, 6.425, 14.675], [0.19, 1.665, 14.162], [8.058, 0.691, 12.905], [1.543, 7.979, 18.203], [0.498, 10.351, 14.89], [9.958, 8.097, 12.564], [9.831, 0.298, 12.688], [10.542, 5.29, 19.292], [8.887, 4.491, 19.731], [1.248, 5.635, 15.324], [6.579, 0.009, 19.518]]}, "run_times": ["melt and quench of 2 cells with the learned potential PET-MAD, 64 runs (169 atoms): 2,472 to 5,498 s each on 4 vCPUs (AMD EPYC, Intel Xeon).", "r²SCAN relaxation, 127 runs (169 atoms): 113 to 826 s each on 16 vCPUs (AMD EPYC, Intel Xeon).", "HSE06 single point, 4 runs (169 atoms): 507 to 950 s each on 16 vCPUs (AMD EPYC, Intel Xeon)."]}